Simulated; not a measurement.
{"formula": "GdAl3C3", "space_group": "P6_3/mmc", "property": "magnetic ground state among collinear orders", "method": {"name": "r²SCAN", "program": "dft", "known_error": "On compounds whose moments are Gd's in our tests, it told rightly whether a magnet has a net moment or is an antiferromagnet in 74 of 88, and gave a net moment to 14 of the 68 antiferromagnets. Its competing phases and elements may have used one too. Put on one zero, their energies agreed within 0.13 meV per atom in nine of ten, but about one magnetic run in fifty ended in another state."}, "notes": ["The moments are spins alone, and a site's is that within a sphere whose radius is about 0.4 of its atom's shortest bond.", "A label such as C2 counts that element's sites, in the structure's order.", "The polarisation is averaged over about 0.1 eV.", "r²SCAN can choose the wrong magnetic order in a metal."], "caution": "Some of these results are doubtful; see the notes after them.", "values": {"magnetic_order": "ferromagnetic", "kind_of_order_is_decided_in_this_method": false, "net_moment_μB_per_formula_unit": 7.0, "magnetisation_T": 0.92, "site_moments_μB": {"Gd": 6.94, "C2": -0.05}, "spin_polarisation_at_fermi_level_percent": 100, "whole_band_gap_of_the_insulating_spin_eV": 0.58, "list_of_orders": [{"order": "parallel spins", "energy_meV_per_magnetic_atom": 0}, {"order": "spins opposed in none of the Gd–Gd pairs at 3.43 Å and half at 8.69 Å", "energy_meV_per_magnetic_atom": 0.6}, {"order": "spins opposed in none of the Gd–Gd pairs at 3.43 Å and all at 8.69 Å", "energy_meV_per_magnetic_atom": 0.9}, {"order": "spins opposed in 1/3 of the Gd–Gd pairs at 3.43 Å and none at 8.69 Å", "energy_meV_per_magnetic_atom": 5.8}]}, "structure": {"cell": {"a": 3.433, "c": 17.386}, "sites": [["Gd", "2a", 0, 0, 0], ["Al", "2c", "1/3", "2/3", 0.25], ["Al", "4f", "1/3", "2/3", 0.635], ["C", "2d", "1/3", "2/3", 0.75], ["C", "4f", "1/3", "2/3", 0.0949]], "relaxed_in": "r²SCAN", "starting_structure": "a calculated one from the Materials Project"}, "ground_state": {"method": "r²SCAN", "program": "dft", "energy_above_hull_meV_per_atom": 0}, "notes_on_the_results": {"notes": ["By their coarse meshes of k-points, the list's energies can be several meV off.", "The magnetic order is undecided, since the lowest states are too close to rank with confidence. One of them has opposed spins and no net moment, and the values are for another.", "This is the lowest state found from eight collinear starts. The list's distances and energies, per Gd, are from rougher runs with fewer k-points, on the structure relaxed from parallel spins. With the full k-points, and relaxed only where that promised a gain, the best other state of short period lies 0.7 meV per Gd higher. An order that turns over less often, as with two layers up and two down, lies closer to parallel spins, at +0.5 meV per Gd with the full k-points, but isn't counted as the best other state. The list leaves out further states, from +10.8 up.", "It is a half-metal, with its gap in the minority spin."]}}